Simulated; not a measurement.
{"formula": "La6CuZn5", "space_group": "Immm", "property": "relaxed structure and formation energy", "method": {"name": "r²SCAN", "program": "dft", "known_error": "On alloys and other crystals with few anions or none in our tests, it missed measured formation enthalpies by 0.05 eV per atom and volumes by 1.5% on average. Its competing phases and elements may have used any of our builds. Put on one zero, their energies agreed within 0.13 meV per atom in nine of ten, but about one magnetic run in fifty ended in another state."}, "notes": ["A learned potential took the relaxation's first steps, and DFT finished it. No distortion of lower symmetry was looked for, except any that an order of spins or orbitals brings, so the crystal may be unstable against one.", "The hull is built from a list of measured and predicted phases of these elements, in the same method. Most of those were relaxed by a learned potential and then loosely by DFT, which in a few left the potential's cell as it was.", "In our tests the cohesive energies of 22 transition metals missed by 0.4 eV per atom on average, and a compound carries its elements' errors in proportion.", "The states at the Fermi level are averaged over about 0.1 eV.", "A label such as La1 counts that element's sites, in the structure's order.", "The formation energy is relative to double hcp La, fcc Cu and hcp Zn.", "Our list of phases has no other structure of this formula, so none was compared."], "values": {"formation_energy_eV_per_atom": -0.289, "energy_above_hull_meV_per_atom": 12, "cohesive_energy_eV_per_atom": 3.19, "band_gap_eV": 0.0, "states_at_fermi_level_per_eV_per_atom": 0.92, "unenhanced_sommerfeld_coefficient_mJ_per_K2_per_mol_of_atoms": 2.18, "density_g_per_cm3": 6.49, "volume_Å3_per_atom": 26.08, "magnetic_order": "none", "dimensions_of_bonding": 3, "is_polar": false, "nearest_neighbours_Å": {"La–Cu": 3.18, "La–Zn": 3.19}, "neighbours": {"La1": "2 Cu at 3.21 Å, 6 Zn (2 at 3.26, 2 at 3.29 and 2 at 3.32 Å) and 6 La (1 at 3.65, 4 at 3.70 and 1 at 3.84 Å)", "La2": "1 Cu at 3.18 Å, 7 Zn at 3.19 to 3.26 Å and 6 La at 3.68 to 3.81 Å", "Cu": "8 La (4 at 3.18 and 4 at 3.21 Å) [cube]", "Zn1": "8 La (4 at 3.21 and 4 at 3.26 Å)", "Zn2": "8 La (2 at 3.19, 4 at 3.22 and 2 at 3.32 Å)", "Zn3": "8 La (2 at 3.24, 4 at 3.26 and 2 at 3.29 Å)"}, "shortest_distances_of_other_pairs_Å": {"Zn–Zn": 3.62, "Cu–Zn": 3.75}, "lowest_mixture_of_other_formulas": [{"formula": "LaZn", "space_group": "Pm-3m", "share_of_atoms": 0.75, "formation_energy_eV_per_atom": -0.329, "structure_is_from": "the Materials Project"}, {"formula": "LaCu2", "space_group": "P6/mmm", "share_of_atoms": 0.125, "formation_energy_eV_per_atom": -0.195, "structure_is_from": "the Materials Project"}, {"formula": "La2Zn", "space_group": "I4/mmm", "share_of_atoms": 0.125, "formation_energy_eV_per_atom": -0.242, "structure_is_by_analogy": true}], "energy_above_that_mixture_meV_per_atom": 12}, "structure": {"cell": {"a": 5.278, "b": 7.492, "c": 15.831}, "sites": [["La", "4g", 0, 0.2436, 0], ["La", "8l", 0, 0.2543, 0.3365], ["Cu", "2b", 0, 0.5, 0.5], ["Zn", "2c", 0.5, 0.5, 0], ["Zn", "4i", 0, 0, 0.1749], ["Zn", "4j", 0.5, 0, 0.3316]], "relaxed_in": "r²SCAN", "before_relaxation": {"source": "a calculated one from the Alexandria database", "space_group": "Immm", "cell": {"a": 5.292, "b": 7.516, "c": 15.887}, "sites": [["La", "4g", 0, 0.2441, 0], ["La", "8l", 0, 0.2537, 0.3361], ["Cu", "2b", 0, 0.5, 0.5], ["Zn", "2c", 0.5, 0.5, 0], ["Zn", "4i", 0, 0, 0.1733], ["Zn", "4j", 0.5, 0, 0.3324]]}}, "notes_on_the_results": {"notes": ["The relaxed crystal is itself among the listed phases, one from Alexandria.", "No lower state came from starting with parallel or opposed spins."]}, "run_times": {"relaxation_and_ground_state": ["The learned potential PET-MAD, first guess at the structure, which DFT may not use (12 atoms): 14 s on 4 vCPUs (AMD EPYC).", "r²SCAN single point, 2 runs (12 atoms): 16 s (144 k-points, light settings) and 26 s (36 k-points, spin-polarised) on 4 vCPUs (AMD EPYC).", "r²SCAN single point, 14 runs: from 12 s (12 atoms, 144 k-points, spin-polarised, light settings) to 39 s (24 atoms, 72 k-points, spin-polarised, light settings) on 16 vCPUs (AMD EPYC), summing to 4.9 min.", "r²SCAN relaxation (12 atoms, 135 k-points, 4 steps): 13 s on 16 vCPUs (AMD EPYC).", "r²SCAN single point with band energies (12 atoms, 144 k-points, bands at 136 k-points): 24 s on 16 vCPUs (AMD EPYC).", "Together these used 93 vCPU-minutes."]}}